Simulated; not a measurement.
{"formula": "La2Cu2O5", "space_group": "Ima2", "property": "magnetic ground state among collinear orders", "method": {"name": "r²SCAN", "program": "dft", "known_error": "On oxides and halides that come out as metals without a U in our tests, it told rightly whether a magnet has a net moment or is an antiferromagnet in 25 of 44, and gave moments to 32 of 38 that have no magnetic order. Its competing phases and elements may have used any of our builds. Put on one zero, their energies agreed within 0.13 meV per atom in nine of ten, but about one magnetic run in fifty ended in another state."}, "notes": ["The moments are spins alone, and a site's is that within a sphere whose radius is about 0.4 of its atom's shortest bond.", "A label such as Cu1 counts that element's sites, in the structure's order.", "Without a U, r²SCAN can turn an insulating oxide or halide with moments into a metal.", "r²SCAN can give a metal moments that are too large, or that the real one lacks, and can choose the wrong order."], "caution": "Some of these results are doubtful; see the notes after them.", "structure": {"cell": {"a": 16.539, "b": 5.353, "c": 5.338}, "sites": [["La", "8c", 0.1117, 0.0028, 0], ["Cu", "4a", 0, 0, 0.5016], ["Cu", "4b", 0.25, 0.534, 0.0434], ["O", "4b", 0.25, 0.5708, 0.4246], ["O", "8c", 0.0046, 0.7483, 0.2538], ["O", "8c", 0.139, 0.0202, 0.4996]], "relaxed_in": "r²SCAN", "starting_structure": "a calculated one from the Materials Project"}, "values": {"magnetic_order": "antiferromagnetic", "kind_of_order_is_decided_in_this_method": false, "net_moment_μB_per_formula_unit": 0.0, "site_moments_μB": {"Cu1": [0.52, -0.52], "Cu2": [0.5, -0.5], "O1": [0.05, -0.05], "O3": [0.06, -0.06]}, "list_of_orders": [{"order": "spins opposed in none of the Cu2–Cu2 pairs at 3.55 Å, all of the Cu1–Cu1 pairs at 3.77 Å and half of the Cu1–Cu2 pairs at 4.14 Å", "energy_meV_per_magnetic_atom": -19.5}, {"order": "the ground state's order (spins opposed in all of the Cu2–Cu2 pairs at 3.55 Å, all of the Cu1–Cu1 pairs at 3.77 Å and none of the Cu1–Cu2 pairs at 4.14 Å)", "energy_meV_per_magnetic_atom": -19.0}, {"order": "spins opposed in all of the Cu2–Cu2 pairs at 3.55 Å, all of the Cu1–Cu1 pairs at 3.77 Å and half of the Cu1–Cu2 pairs at 4.14 Å", "energy_meV_per_magnetic_atom": -10.3}, {"order": "parallel spins (0.2 to 0.5 μB on Cu)", "energy_meV_per_magnetic_atom": 0}, {"order": "spins opposed in all of the Cu2–Cu2 pairs at 3.55 Å, all of the Cu1–Cu1 pairs at 3.77 Å and all of the Cu1–Cu2 pairs at 4.14 Å", "energy_meV_per_magnetic_atom": 1.7}]}, "ground_state": {"method": "r²SCAN", "program": "dft", "energy_above_hull_meV_per_atom": 75}, "notes_on_the_results": {"notes": ["By their coarse meshes of k-points, the list's energies can be several meV off.", "Another structure of this formula, a measured one (COD 2005541) in space group Pbam, lies 60 meV per atom below the crystal.", "The magnetic order is undecided, since the lowest states are too close to rank with confidence. One of them has a net moment of 0.9 μB per formula unit, and the values are for another. Spins are opposed in all of the Cu2–Cu2 pairs at 3.53 Å and in all of the Cu1–Cu1 pairs at 3.78 Å. The spins form alternating (010) layers, 2.7 Å apart. The pairs that O bridges at over 140° are Cu–O–Cu at 3.78 Å (175°), all opposed; and Cu–O–Cu at 4.14 Å (166°), all parallel.", "This is the lowest state found from 11 collinear starts. The list's distances and energies, per Cu, are from rougher runs with fewer k-points, on the structure relaxed from parallel spins. With the two compared states relaxed and with the full k-points, this state lies 28 meV per Cu below parallel spins. The order that is lowest in the list ends 2.8 meV per Cu above this one. The list leaves out further states, from −0.2 up."]}}